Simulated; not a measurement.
{"material": "amorphous As₂₉Si₂₂Ge₁₉Se₃₀", "nominal_atomic_percent": {"As": 29.0, "Ge": 19.0, "Se": 30.0, "Si": 22.0}, "how_its_cells_were_made": "A learned potential (a NEP) cooled 6 melts of about 99 atoms (starting temperature 1200 K) at 0.7 K/ps, under 0.3 GPa, and another, PET-MAD, annealed them. VASP, in r²SCAN+rVV10 without spin, then relaxed each glass's atoms and volume at 0 K. The melts were cooled under a load, which was chosen to bring six trial glasses near their measured densities. So fast a quench leaves more disorder than a real glass has, and the composition may really crystallise or unmix.", "cell": "Number 4 of 6. One cell's values scatter about the glass's.", "atoms_in_the_cell": {"As": 28, "Ge": 19, "Se": 29, "Si": 22}, "structure": {"method": "A learned potential's quench, last relaxed in r²SCAN+rVV10 by our DFT code.", "cubic_cell_side_angstrom": 13.656, "positions_angstrom": {"As": [[6.33, 5.89, 9.08], [12.24, 12.12, 2.14], [10.68, 0.04, 10.62], [0.85, 4.84, 8.59], [12.93, 11.03, 12.19], [12.17, 1.98, 10.15], [5.64, 9.39, 6.84], [10.85, 7.77, 11.65], [13.29, 1.0, 8.14], [1.38, 4.45, 4.53], [8.55, 3.39, 9.38], [3.02, 13.56, 12.97], [8.31, 7.19, 8.43], [5.83, 1.73, 0.74], [0.45, 12.0, 0.52], [10.74, 12.55, 7.6], [6.64, 10.82, 8.56], [7.33, 9.38, 2.31], [11.58, 5.45, 9.4], [3.97, 1.21, 2.29], [12.18, 10.63, 6.88], [4.5, 6.96, 3.92], [10.77, 4.29, 12.55], [9.09, 11.24, 12.64], [6.71, 8.45, 11.85], [1.89, 2.3, 5.56], [9.52, 2.33, 13.32], [10.2, 12.58, 0.79]], "Ge": [[6.75, 6.97, 2.75], [4.79, 1.5, 12.15], [2.92, 7.48, 6.21], [8.8, 1.65, 11.04], [10.94, 6.86, 7.41], [7.33, 13.37, 0.08], [7.32, 2.85, 2.49], [13.47, 0.68, 5.18], [1.86, 9.55, 9.53], [11.58, 9.08, 8.69], [10.19, 9.96, 10.7], [1.1, 11.58, 10.66], [8.49, 11.45, 7.07], [7.76, 5.1, 1.42], [7.99, 9.2, 9.86], [4.6, 7.53, 8.17], [8.22, 9.17, 0.02], [4.38, 2.18, 5.62], [7.45, 13.26, 5.52]], "Se": [[6.72, 0.26, 11.2], [6.58, 4.81, 12.95], [1.04, 7.82, 3.12], [0.49, 6.99, 13.19], [3.49, 13.56, 8.86], [1.26, 1.08, 11.76], [10.55, 1.98, 3.02], [1.11, 12.28, 4.87], [11.64, 8.99, 1.56], [4.9, 13.39, 5.73], [11.36, 3.26, 6.39], [8.03, 1.89, 5.98], [3.94, 3.34, 10.86], [3.82, 8.69, 0.43], [3.21, 11.54, 11.69], [13.65, 8.05, 9.77], [9.09, 9.69, 5.58], [7.86, 6.39, 4.89], [12.97, 7.22, 6.05], [3.7, 8.3, 10.26], [10.73, 13.1, 5.22], [5.52, 11.66, 13.58], [2.26, 9.85, 7.19], [0.2, 2.02, 1.4], [11.88, 5.37, 2.28], [5.11, 3.02, 7.67], [2.94, 5.16, 1.21], [3.94, 11.01, 3.28], [7.31, 12.84, 3.11]], "Si": [[10.16, 1.68, 5.25], [3.36, 2.2, 8.92], [1.23, 13.04, 8.77], [12.6, 0.78, 2.87], [10.17, 7.85, 0.21], [5.04, 13.02, 3.41], [7.35, 6.25, 11.3], [13.42, 0.51, 13.42], [10.1, 5.59, 0.79], [13.08, 7.22, 1.59], [7.59, 8.14, 6.37], [5.06, 3.01, 3.5], [1.11, 5.85, 6.53], [5.21, 10.13, 1.58], [11.09, 0.51, 12.92], [0.7, 11.58, 6.99], [13.01, 8.59, 11.99], [10.83, 3.33, 8.69], [3.04, 7.29, 2.06], [1.34, 2.73, 7.87], [3.51, 4.79, 3.43], [9.49, 5.25, 10.7]]}}, "density": {"method": "The volume that VASP's r²SCAN+rVV10 gave after the learned potential's quench.", "known_error": "It was about 4% under the measured density in 32 chalcogenide glasses and films.", "g_per_cm3": 4.16}, "thermal_conductivity": {"method": "Calculated by the harmonic theory of Allen and Feldman, in r²SCAN+rVV10 without spin, by our plane-wave PAW DFT code. That relaxed the cell's atoms again at its volume, to 0.003 eV/Å, and found its force constants by perturbation theory, at 300 eV and Γ. They were interpolated to 4×4×4 wavevectors. The long-ranged forces of the Born charges are left out in this cell, where the filled and empty levels at that k-point, which may be a defect's, lie within 0.5 eV, and the levels there are smeared by 0.05 eV. A mode's diffusivity sums its couplings to the others by the heat flux, and we gave that sum's delta function a Gaussian's standard deviation of 0.54 meV, which is four spacings of the lower half of the modes. The modes have Bose–Einstein statistics, and the structure is frozen at every temperature. Anharmonicity, the long free paths of sound waves, any electrons' heat and a film's interfaces are left out.", "known_error": "It usually reads low, and it failed its check on changes. For about 35 chalcogenide glasses and films at room temperature, it gave a median of about 0.75 of the measured value, and 0.6 to 1.15 for eight in ten. Most bulk selenides read about 0.7, as did Ge₂Sb₂Te₅, the best-measured film, while one laboratory's films and two Te-rich glasses mostly read high. It followed the changes among bulk Ge–Ga–Se glasses, but among like tellurides it did worse than assuming none. Other temperatures are unchecked, and many such glasses soften or crystallise below 600 K.", "at_300_k_w_per_m_k": 0.208, "along_x_y_and_z_at_300_k_w_per_m_k": [0.232, 0.191, 0.2], "by_temperature_w_per_m_k": {"100 K": 0.18, "150 K": 0.195, "200 K": 0.202, "250 K": 0.206, "300 K": 0.208, "400 K": 0.21, "500 K": 0.211, "600 K": 0.211}}, "run_times": ["r²SCAN+rVV10 relaxation, perturbation theory and Allen–Feldman sums in our DFT code (98 atoms): 680 s on 16 vCPUs (AMD EPYC)."]}